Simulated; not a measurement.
{"formula": "C13H16N4O4S", "space_group": "P-1", "property": "relaxed structure and formation energy", "method": {"name": "r²SCAN+rVV10", "program": "dft", "known_error": "On molecular and organic crystals with hydrogen in our tests, none with a Hubbard U, it put 14 formation energies 0.1 eV per atom below their measured enthalpies, and made volumes 5% too small, on average. Its competing phases and elements may have used any of our builds. Put on one zero, their energies agreed within 0.13 meV per atom in nine of ten, but about one magnetic run in fifty ended in another state."}, "notes": ["The hull is built from a list of measured and predicted phases of these elements, in the same method. Most of those were relaxed by a learned potential and then loosely by DFT, which in a few left the potential's cell as it was.", "The formation energy leaves out zero-point energy, which matters with so much hydrogen, and in our tests those of compounds rich in N–H bonds lay 0.06 to 0.19 eV per atom below their measured enthalpies.", "The cohesive energy is relative to free atoms, and not to free molecules.", "An organic compound can lie far above the hull and still keep, since its bonds change only over high barriers.", "The groups are judged by their atoms' distances, and leave out bonds to metals.", "A label such as C1 counts that element's sites, in the structure's order.", "The formation energy is relative to graphite, H₂ molecules, O₂ molecules, N₂ molecules and orthorhombic S₈.", "Our list of phases has no other structure of this formula, so none was compared."], "caution": "Some of these results are doubtful; see the notes after them.", "structure": {"cell": {"a": 4.866, "b": 9.352, "c": 16.034, "alpha": 82.5, "beta": 81.92, "gamma": 85.89}, "sites": [["C", "2i", 0.0622, 0.3356, 0.29], ["C", "2i", 0.1276, 0.5353, 0.1681], ["C", "2i", 0.1803, 0.4801, 0.256], ["C", "2i", 0.2108, 0.3685, 0.4263], ["C", "2i", 0.226, 0.1939, 0.167], ["C", "2i", 0.2458, 0.2174, 0.2502], ["C", "2i", 0.3174, 0.6456, 0.0278], ["C", "2i", 0.3238, 0.5458, 0.3045], ["C", "2i", 0.4051, 0.0935, 0.1279], ["C", "2i", 0.3724, 0.9623, 0.7442], ["C", "2i", 0.4446, 0.1372, 0.2943], ["C", "2i", 0.445, 0.6898, 0.2839], ["C", "2i", 0.3946, 0.9818, 0.8273], ["H", "2i", 0.0694, 0.255, 0.1329], ["H", "2i", 0.0599, 0.7756, 0.5878], ["H", "2i", 0.2087, 0.7521, 0.0258], ["H", "2i", 0.1463, 0.6647, 0.7282], ["H", "2i", 0.2024, 0.5756, 0.9973], ["H", "2i", 0.1847, 1.0408, 0.5295], ["H", "2i", 0.2156, 0.0237, 0.7108], ["H", "2i", 0.3641, 0.7565, 0.3341], ["H", "2i", 0.3921, 0.0733, 0.0638], ["H", "2i", 0.359, 0.9087, 0.4963], ["H", "2i", 0.3911, 0.7437, 0.2239], ["H", "2i", 0.3286, 0.3211, 0.719], ["H", "2i", 0.5257, 0.655, -0.0067], ["H", "2i", 0.4607, 0.1514, 0.3593], ["H", "2i", 0.5366, 0.5734, 0.1327], ["H", "2i", 0.4736, 0.5302, 0.4209], ["O", "2i", 0.0142, 0.1431, 0.8302], ["O", "2i", 0.1054, 0.474, 0.8536], ["O", "2i", 0.2368, 0.9392, 0.5446], ["O", "2i", 0.2327, 0.1077, 0.9404], ["N", "2i", 0.0392, 0.3135, 0.3823], ["N", "2i", 0.2012, 0.0847, 0.8687], ["N", "2i", 0.3434, 0.5857, 0.1144], ["N", "2i", 0.3599, 0.4793, 0.3858], ["S", "2i", 0.2402, 0.3043, 0.5289]], "relaxed_in": "r²SCAN+rVV10", "before_relaxation": {"source": "a measured one from the Crystallography Open Database", "space_group": "P-1", "cell": {"a": 4.837, "b": 9.891, "c": 16.093, "alpha": 81.41, "beta": 84.97, "gamma": 86.25}, "sites": [["C", "2i", 0.0511, 0.3359, 0.29], ["C", "2i", 0.0888, 0.5315, 0.1688], ["C", "2i", 0.1618, 0.475, 0.2556], ["C", "2i", 0.2019, 0.3728, 0.4274], ["C", "2i", 0.206, 0.2045, 0.1706], ["C", "2i", 0.2299, 0.2231, 0.2536], ["C", "2i", 0.2435, 0.6479, 0.0301], ["C", "2i", 0.3069, 0.5384, 0.3038], ["C", "2i", 0.3745, 0.108, 0.134], ["C", "2i", 0.4069, 0.9563, 0.7365], ["C", "2i", 0.4225, 0.1407, 0.2997], ["C", "2i", 0.4218, 0.6771, 0.2835], ["C", "2i", 0.4334, 0.9696, 0.8189], ["H", "2i", 0.075, 0.2578, 0.1395], ["H", "2i", 0.0947, 0.7341, 0.5902], ["H", "2i", 0.1039, 0.7211, 0.0323], ["H", "2i", 0.1369, 0.6657, 0.728], ["H", "2i", 0.182, 0.5814, 0.999], ["H", "2i", 0.2063, 0.9902, 0.5272], ["H", "2i", 0.2772, 0.0111, 0.7055], ["H", "2i", 0.3553, 0.7312, 0.3266], ["H", "2i", 0.3581, 0.0957, 0.0785], ["H", "2i", 0.3607, 0.9439, 0.4709], ["H", "2i", 0.363, 0.721, 0.2302], ["H", "2i", 0.3789, 0.3319, 0.7194], ["H", "2i", 0.4133, 0.6837, 0.0028], ["H", "2i", 0.4373, 0.1506, 0.3557], ["H", "2i", 0.4565, 0.5788, 0.1312], ["H", "2i", 0.4849, 0.5018, 0.4106], ["O", "2i", 0.0694, 0.1328, 0.8179], ["O", "2i", 0.1496, 0.4767, 0.8514], ["O", "2i", 0.255, 0.9201, 0.5108], ["O", "2i", 0.2843, 0.0868, 0.9294], ["N", "2i", 0.032, 0.3162, 0.3829], ["N", "2i", 0.2481, 0.0709, 0.8583], ["N", "2i", 0.2908, 0.5834, 0.1151], ["N", "2i", 0.353, 0.4744, 0.3858], ["S", "2i", 0.2216, 0.3204, 0.5314]]}}, "values": {"formation_energy_eV_per_atom": -0.211, "energy_above_hull_meV_per_atom": 258, "cohesive_energy_eV_per_atom": 4.72, "band_gap_eV": 1.84, "gap_is_direct": true, "least_direct_gap_eV": 1.84, "density_g_per_cm3": 1.51, "volume_Å3_per_atom": 9.41, "magnetic_order": "none", "covalent_groups_of_non_metals_per_formula_unit": {"C13H14N4O3S": 1, "H2O": 1}, "dimensions_of_bonding": 0, "is_polar": false, "nearest_neighbours_Å": {"H–O": 0.97, "H–N": 1.02, "C–H": 1.08, "O–N": 1.23, "C–O": 1.24, "C–N": 1.33, "C–C": 1.35, "C–S": 1.7}, "neighbours": {"C1": "1 H at 1.09 Å, 1 N at 1.46 Å and 2 C at 1.51 and 1.52 Å", "C2": "1 O at 1.24 Å, 1 N at 1.33 Å and 1 C at 1.49 Å", "C3 and C6": "3 C at 1.35 to 1.52 Å", "C4": "2 N at 1.33 and 1.35 Å (117° apart) and 1 S at 1.70 Å", "C5, C9, C10 and C11": "1 H at 1.08 to 1.09 Å and 2 C at 1.38 to 1.40 Å (C–C–C 118 to 121°)", "C7": "3 H at 1.09 Å and 1 N at 1.45 Å", "C8 and C13": "2 C at 1.35 to 1.49 Å and 1 N at 1.40 to 1.45 Å", "C12": "3 H (1 at 1.08 and 2 at 1.09 Å) and 1 C at 1.49 Å", "H1, H3, H4, H5, H7, H8, H9, H11, H12, H13 and H14": "1 C at 1.08 to 1.09 Å", "H2 and H15": "1 N at 1.02 Å, facing 1 O at 1.80 to 1.82 Å (N–H···O 167 to 175°)", "H6": "1 O at 0.97 Å, facing 1 S at 2.50 Å (O–H···S 153°)", "H10": "1 O at 0.97 Å, facing 1 O at 2.47 Å (O–H···O 112°)", "H16": "1 N at 1.02 Å, facing 1 S at 2.44 Å (N–H···S 165°)", "O1 and O4": "1 N at 1.23 Å", "O2": "1 C at 1.24 Å", "O3": "2 H at 0.97 Å (107° apart)", "N1, N3 and N4": "1 H at 1.02 Å and 2 C at 1.33 to 1.46 Å (C–N–C 122 to 123°)", "N2": "2 O at 1.23 Å (124° apart) and 1 C at 1.45 Å", "S": "1 C at 1.70 Å"}, "lowest_mixture_of_other_formulas": [{"formula": "C", "share_of_atoms": 0.316}, {"formula": "(NH4)2CO3·H2O", "space_group": "Pnma", "share_of_atoms": 0.224, "formation_energy_eV_per_atom": -0.855, "structure_is_from": "OQMD"}, {"formula": "(NH4)2S", "space_group": "Fm-3m", "share_of_atoms": 0.217, "formation_energy_eV_per_atom": -0.377, "structure_is_from": "OQMD"}, {"formula": "NH4CH2O2N", "space_group": "Ibam", "share_of_atoms": 0.145, "formation_energy_eV_per_atom": -0.731, "structure_is_from": "the Materials Project"}, {"formula": "(NH4)2SO4", "space_group": "Pna2_1", "share_of_atoms": 0.099, "formation_energy_eV_per_atom": -0.92, "structure_is_from": "the Materials Project"}], "energy_above_that_mixture_meV_per_atom": 258}, "measured": ["Measured at an unlisted temperature: a = 4.837 Å, b = 9.891 Å, c = 16.093 Å, α = 81.41°, β = 84.97° and γ = 86.25° (Acta Crystallographica E, 2005; COD 2207450). The relaxed volume is 5.6% smaller. In the measured cell, the relaxed fractional coordinates put the farthest atom 0.61 Å from its measured place."], "notes_on_the_results": {"notes": ["DFT reaches this structure both by itself and after a learned potential has taken the relaxation's first steps. No distortion of lower symmetry was looked for, except any that an order of spins or orbitals brings, so the crystal may be unstable against one.", "The crystal's relaxation moved far from the starting structure.", "Its volume ends 6% smaller than in the measured structure from which it began. The calculation leaves out thermal and zero-point expansion.", "The strongest bonds, judged by their lengths, form separate C₁₃H₁₄O₃N₄S and H₂O groups, and the shortest contact between those is H–O at 1.80 Å. That joins two of one kind of part, and not parts of different kinds. Between atoms other than H it is O–N at 2.80 Å.", "No moments survive from a start with parallel spins.", "The band gap is direct, at the zone-boundary point k = (0.5, 0, 0). The conduction bands are as low at the zone-boundary point k = (0.5, 0.5, 0), to within 0.01 eV. Here k is in the reciprocal axes of the conventional cell.", "In our tests on crystals of molecules, so narrow a gap in r²SCAN+rVV10 was typically 25 to 40% narrower than HSE06's, which may itself be too narrow."]}, "run_times": {"relaxation_and_ground_state": ["The learned potential PET-MAD, first guess at the structure, which DFT may not use (76 atoms): 42 s on 4 vCPUs (Intel Xeon).", "r²SCAN+rVV10 single point, 2 runs (76 atoms, 16 k-points, spin-polarised): 18 to 22 s each on 16 vCPUs (AMD EPYC).", "r²SCAN+rVV10 relaxation, 3 runs (76 atoms): from 32 s (56 k-points, 2 steps) to 81 s (8 k-points, 16 steps) on 16 vCPUs, summing to 2.7 min.", "r²SCAN+rVV10 single point with band energies, 2 runs (76 atoms, 16 k-points): 19 s (bands at 45 k-points) and 22 s (bands at 57 k-points) on 16 vCPUs (AMD EPYC).", "Together these used 67 vCPU-minutes."]}}